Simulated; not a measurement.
{"material": "P6₃/mmc Tl(0001) on P6₃/mmc Hf(10-11)", "family": "joints between two conductors", "design": {"substrate": "Hf", "film": "Tl", "fit": 1}, "method": "One abrupt interface between two stoichiometric slabs in vacuum, at 0 K, with the film strained to the substrate. Indices are on the axes of each space group's standard setting. Each crystal was relaxed beforehand in r²SCAN+rVV10 in VASP. The learned potential PET-MAD ranked its faces and endings, and with D3 chose the arrangement, and but for magnetic metals and some other magnets set the film's thinning and inner displacements and each slab's far face, which DFT holds as they are. r²SCAN+rVV10 in our DFT code (PAW, 480 eV, dipole correction) relaxed up to 6 Å on each side of the interface, and the same atoms of each slab alone, for up to three pairs of endings. The values are those of the pair with the highest work of separation less the cost of its two cuts, which is the potential's less what the bare slabs gain in DFT.", "check_against_measurements": {"summary": "The works were compared with published values for 30 pairs. The 6 pairs of solid elements, whose values rest on estimated surface energies, were 0.27 J/m² off (root mean square), but the 24 of a metal on a carbide, nitride or boride, mostly measured as liquid drops and then raised by 28% (the median by which the solid metals' calculated surface energies exceed their liquids' measured surface tensions), were 1.3 J/m² too high on average, and their differences hardly beat predicting none (1.15 against 1.26 J/m²). The work functions of 41 faces, nearly all of elements, were 0.31 eV off, and 0.11 eV too low on average. Works between other compounds, and the distance, are unchecked. About a fifth of the library was added after this comparison: most of its magnets, ordered alloys and semimetals, every crystal of over 24 atoms, and those with Pr, Nd or a noble gas.", "properties": {"work of separation": {"bar": "missed, with an error in a change of 1.18 J/m², against a bar of 0.45 and 1.44 for predicting no change", "least_change_taken_as_resolved": "1.45 J/m²"}, "contact potential": {"bar": "missed, with an error in a change of 0.41 eV, against a bar of 0.30 and 0.82 for predicting no change", "least_change_taken_as_resolved": "0.45 eV"}}}, "warnings": ["Nothing tests how far the two crystals would react in time, or whether this interface could be grown. Other faces, endings or oxygen contents can give very different values."], "caution": "Some of these results are doubtful; see the notes after them.", "substrate": {"formula": "Hf", "space_group": "P6_3/mmc", "lattice_lengths_A": [3.183, 3.183, 5.022], "face": "(10-11)", "cells_in_the_ending": 1, "outer_planes_before_relaxing": "Hf, Hf at 0.4 Å, Hf at 2.4 Å, Hf at 2.8 Å", "bare_work_function_eV": 4.02}, "film": {"formula": "Tl", "space_group": "P6_3/mmc", "lattice_lengths_A": [3.499, 3.499, 5.533], "face": "(0001)", "cells_in_the_ending": 1, "outer_planes_before_relaxing": "Tl, Tl at 2.8 Å", "note": "The lattice lengths are the unstrained crystal's, and the bare levels the strained film's.", "bare_work_function_eV": 3.74}, "fit": "7 cells of Tl(0001) on 4 of Hf(10-11), with [1-100] along [2-1-1-3], in 72.9 Å² and 75 atoms; the film is strained by +1.2% and −2.9% in the plane and +1.2% along its normal", "values": {"work_of_separation_J_per_m2": 2.24, "shortest_distance_across_A": 2.98, "contact_potential_eV": -0.28}, "standard_errors": {}, "definitions": {"work_of_separation_J_per_m2": "The energy to part the interface into two relaxed slabs, with the film still strained.", "shortest_distance_across_A": "The shortest distance between an atom of the substrate and one of the film.", "contact_potential_eV": "The film's work function less the substrate's, on the bare faces that join."}, "search": ["the learned potential PET-MAD, with D3's dispersion, relaxed 32 placings, and has a work of separation of 2.29 J/m² for this one", "Hf ends, before relaxing and in one cell of its face, in Hf, Hf at 0.4 Å, Hf at 2.4 Å, Hf at 2.8 Å", "Tl ends, before relaxing and in one cell of its face, in Tl, Tl at 2.8 Å"], "other_endings": [], "bonding": "shortest distance across 2.98 Å (Tl–Hf, the film's atom first); contacts within 1.17 times their covalent radii and 0.7 Å of both atoms' shortest: Tl–Hf 30.2 per nm² at 2.98–3.55 Å", "structure": {"cell_A": [[1.591, 5.729, 0.0], [-11.14, 5.729, 0.0], [0.0, 0.0, 38.4]], "symbols": "Hf Hf Hf Hf Hf Hf Hf Hf Hf Hf Hf Hf Hf Hf Hf Hf Hf Hf Hf Hf Hf Hf Hf Hf Hf Hf Hf Hf Hf Hf Hf Hf Hf Hf Hf Hf Hf Hf Hf Hf Tl Tl Tl Tl Tl Tl Tl Tl Tl Tl Tl Tl Tl Tl Tl Tl Tl Tl Tl Tl Tl Tl Tl Tl Tl Tl Tl Tl Tl Tl Tl Tl Tl Tl Tl", "substrate_atoms": 40, "positions_from_the_learned_potential_A": [[-7.96, 6.89, 7.47], [-7.96, 10.04, 7.84], [-6.36, 8.16, 9.72], [-7.96, 5.52, 10.2], [-7.96, 9.46, 12.21], [-6.37, 6.82, 12.61], [-7.95, 5.05, 14.63], [-7.95, 8.13, 15.04], [-6.36, 6.31, 17.04], [-6.4, 9.41, 17.38], [-4.77, 6.89, 7.47], [-6.37, 4.31, 7.84], [-3.18, 8.16, 9.72], [-4.78, 5.52, 10.2], [-6.37, 3.73, 12.21], [-3.18, 6.82, 12.61], [-4.77, 5.04, 14.65], [-4.77, 8.12, 15.06], [-3.17, 6.27, 17.06], [-4.82, 3.66, 17.4], [0.0, 1.16, 7.47], [-0.0, 4.31, 7.84], [-9.55, 8.16, 9.72], [-9.55, 11.25, 10.2], [0.0, 3.73, 12.21], [-9.55, 6.82, 12.61], [-9.55, 10.77, 14.63], [-0.01, 2.39, 15.06], [-9.53, 6.31, 17.0], [-9.55, 9.41, 17.38], [-1.59, 6.89, 7.47], [-3.19, 4.31, 7.84], [-1.59, 2.43, 9.72], [-1.59, 5.52, 10.2], [-3.18, 3.73, 12.21], [-1.59, 1.09, 12.61], [-1.59, 5.04, 14.64], [-3.19, 2.39, 15.07], [0.04, 6.27, 17.04], [-1.61, 3.64, 17.38], [0.05, 5.28, 30.93], [-10.82, 5.79, 28.09], [0.05, 5.28, 25.3], [-0.92, 1.37, 22.4], [-1.27, 7.06, 19.64], [-2.45, 2.82, 30.93], [-0.59, 3.34, 28.09], [-2.45, 2.82, 25.3], [-1.71, 4.72, 22.56], [-3.37, 4.59, 19.92], [-5.86, 3.64, 30.93], [-4.0, 4.15, 28.09], [-5.86, 3.64, 25.3], [-5.12, 5.57, 22.5], [-6.81, 5.02, 19.87], [-3.36, 6.09, 30.93], [-1.49, 6.61, 28.09], [-3.36, 6.1, 25.3], [-4.31, 2.28, 22.33], [-4.66, 7.55, 19.56], [-7.68, 10.19, 30.93], [-7.41, 4.97, 28.09], [-7.68, 10.19, 25.3], [-8.58, 6.32, 22.42], [-10.52, 5.75, 19.79], [-6.77, 6.91, 30.93], [-4.9, 7.43, 28.09], [-6.77, 6.92, 25.3], [-6.08, 8.77, 22.31], [-8.02, 7.98, 19.64], [-10.18, 7.73, 30.93], [-8.31, 8.25, 28.09], [-10.18, 7.73, 25.3], [-9.39, 9.57, 22.49], [-0.13, 3.41, 19.99]], "relaxed_positions_A": [[-7.96, 6.89, 7.47], [-7.96, 10.04, 7.84], [-6.36, 8.16, 9.72], [-7.96, 5.52, 10.2], [-7.96, 9.46, 12.21], [-6.37, 6.82, 12.61], [-7.95, 5.06, 14.64], [-7.96, 8.15, 15.01], [-6.36, 6.31, 17.02], [-6.41, 9.39, 17.39], [-4.77, 6.89, 7.47], [-6.37, 4.31, 7.84], [-3.18, 8.16, 9.72], [-4.78, 5.52, 10.2], [-6.37, 3.73, 12.21], [-3.18, 6.82, 12.61], [-4.76, 5.05, 14.65], [-4.77, 8.14, 15.03], [-3.16, 6.27, 17.05], [-4.84, 3.64, 17.39], [0.0, 1.16, 7.47], [-0.0, 4.31, 7.84], [-9.55, 8.16, 9.72], [-9.55, 11.25, 10.2], [0.0, 3.73, 12.21], [-9.55, 6.82, 12.61], [-9.54, 10.79, 14.64], [-0.01, 2.42, 15.04], [-9.53, 6.31, 17.01], [-9.56, 9.39, 17.38], [-1.59, 6.89, 7.47], [-3.19, 4.31, 7.84], [-1.59, 2.43, 9.72], [-1.59, 5.52, 10.2], [-3.18, 3.73, 12.21], [-1.59, 1.09, 12.61], [-1.59, 5.05, 14.64], [-3.19, 2.41, 15.05], [0.02, 6.27, 17.01], [-1.62, 3.63, 17.38], [0.15, 5.03, 31.03], [-10.71, 5.55, 28.19], [0.15, 5.04, 25.4], [-0.95, 1.43, 22.48], [-1.25, 6.95, 19.66], [-2.35, 2.58, 31.03], [-0.48, 3.09, 28.19], [-2.35, 2.58, 25.4], [-1.71, 4.78, 22.59], [-3.39, 4.51, 19.9], [-5.76, 3.4, 31.03], [-3.89, 3.91, 28.19], [-5.76, 3.4, 25.4], [-5.11, 5.65, 22.52], [-6.83, 5.01, 19.85], [-3.26, 5.85, 31.03], [-1.39, 6.37, 28.19], [-3.26, 5.85, 25.4], [-4.32, 2.36, 22.35], [-4.63, 7.51, 19.58], [-7.58, 9.94, 31.03], [-7.3, 4.73, 28.19], [-7.58, 9.95, 25.4], [-8.62, 6.34, 22.44], [-10.59, 5.74, 19.78], [-6.67, 6.67, 31.03], [-4.8, 7.18, 28.19], [-6.67, 6.67, 25.4], [-6.11, 8.81, 22.33], [-8.02, 7.99, 19.68], [-10.08, 7.49, 31.03], [-8.21, 8.0, 28.19], [-10.08, 7.49, 25.4], [-9.46, 9.59, 22.53], [-0.15, 3.36, 19.97]], "largest_force_eV_per_A": 0.021}, "notes_on_the_results": {"warnings": ["The joined cell has rearranged, moving an atom of Tl in Tl by 2.4 Å, and another search could end elsewhere.", "Alone, the slab of Tl has rearranged, moving an atom of Tl by 1.9 Å, much as in the joined cell. Its bare levels are that slab's, and the work is measured against it."]}, "run_times": ["structure search with the learned potential PET-MAD and D3 (75 atoms): 87 s on 16 vCPUs (Intel Xeon).", "r²SCAN+rVV10 relaxation of a slab in our DFT code, 3 runs (35 to 75 atoms): 48 to 456 s each on 16 vCPUs (Intel Xeon).", "r²SCAN+rVV10 single point of a slab in our DFT code, 3 runs (35 to 75 atoms): 41 to 362 s each on 16 vCPUs (Intel Xeon)."]}